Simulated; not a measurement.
{"formula": "Ba3ScTe5", "space_group": "P6_3/mcm", "property": "Seebeck coefficient against doping and temperature", "of": {"carriers": "holes"}, "method": {"name": "Boltzmann equation at a constant relaxation time, on r²SCAN's bands with spin–orbit coupling and without rVV10", "program": "The DFT code and BoltzTraP2 26.3.1", "known_error": "In our tests on six undoped semimetals at 300 K, it had the wrong sign in four, and missed the measured coefficients by 9 to 177 μV/K. In later tests with the DFT code on ScAs and WSi₂, whose bands overlap by over 1 eV, it had the right signs, and missed their small coefficients by up to 7 μV/K. Our only test on a doped crystal whose bands overlap by over 0.1 eV in r²SCAN was Cu₃SbSe₄, which is really a semiconductor, and there it missed measured coefficients by up to 340 μV/K. Our checks add no k-points between the lines that a note describes, so a value can occasionally be off by several times what they show, above all where many bands cross near an edge, as in a supercell."}, "notes": ["Each mass is that of one parabolic band with as many holes and the same conductivity or Seebeck coefficient. Those are of the holes alone, and count the undoped crystal's own among them. The Seebeck mass is null where no such band was found.", "While one sign of carrier conducts, the coefficient depends on how the relaxation time changes with energy, and not on its length. The second set of values has scattering in proportion to the density of states, which in doped crystals missed measurements by more, nearly always falling short, and sometimes had the wrong sign. Among undoped semimetals it had the measured sign in CoSi, NbP, NbAs, TaAs and ScAs, but on r²SCAN's bands not in Fe₂VAl.", "Doping only moves the Fermi level in the static crystal's bands, which is crude at 10²¹ per cm³. Phonon drag and polarons are left out, and whether the crystal can be so doped or so heated isn't calculated."], "caution": "Some of these results are doubtful; see the notes after them.", "values": {"net_doping_per_cm3": [1e+18, 1e+19, 1e+20, 1e+21], "seebeck_coefficient_microvolt_per_K": {"300 K": [-3, -3, -3, 0], "600 K": [-1, -1, -1, -1], "900 K": [3, 3, 2, -2]}, "seebeck_coefficient_with_scattering_by_density_of_states_microvolt_per_K": {"300 K": [78, 78, 73, -1], "600 K": [69, 69, 61, -5], "900 K": [61, 60, 54, -10]}, "seebeck_coefficient_by_axis_microvolt_per_K": {"a": {"300 K": [-61, -64, -96, 23], "600 K": [-62, -63, -81, 118], "900 K": [-53, -54, -61, 237]}, "c": {"300 K": [-3, -3, -2, -1], "600 K": [0, -1, -1, -1], "900 K": [3, 3, 2, -2]}}, "conductivity_over_relaxation_time_1e18_per_ohm_m_s": {"300 K": [140, 140, 140, 140], "600 K": [140, 140, 140, 140], "900 K": [140, 140, 140, 130]}, "conductivity_over_relaxation_time_by_axis_1e18_per_ohm_m_s": {"a": {"300 K": [0.56, 0.55, 0.42, 0.22], "600 K": [0.38, 0.38, 0.33, 0.27], "900 K": [0.32, 0.31, 0.29, 0.47]}, "c": {"300 K": [420, 420, 420, 410], "600 K": [420, 420, 420, 400], "900 K": [410, 410, 410, 400]}}, "undoped_seebeck_coefficient_microvolt_per_K": {"300 K": -3, "600 K": -1, "900 K": 3}, "undoped_seebeck_coefficient_with_scattering_by_density_of_states_microvolt_per_K": {"300 K": 78, "600 K": 69, "900 K": 61}, "undoped_seebeck_coefficient_by_axis_microvolt_per_K": {"a": {"300 K": -61, "600 K": -61, "900 K": -53}, "c": {"300 K": -3, "600 K": 0, "900 K": 3}}, "undoped_conductivity_over_relaxation_time_1e18_per_ohm_m_s": {"300 K": 140, "600 K": 140, "900 K": 140}, "undoped_conductivity_over_relaxation_time_by_axis_1e18_per_ohm_m_s": {"a": {"300 K": 0.56, "600 K": 0.38, "900 K": 0.32}, "c": {"300 K": 420, "600 K": 420, "900 K": 410}}, "undoped_carriers_of_each_sign_per_cm3": {"300 K": 1.5e+21, "600 K": 1.5e+21, "900 K": 1.5e+21}, "fermi_level_below_the_valence_band_top_eV": {"300 K": [0.3, 0.3, 0.32, 0.76], "600 K": [0.32, 0.32, 0.34, 0.76], "900 K": [0.34, 0.34, 0.37, 0.75]}, "conductivity_mass_in_electron_masses": {"300 K": [0.55, 0.56, 0.6, 0.81], "600 K": [0.56, 0.56, 0.6, 0.82], "900 K": [0.57, 0.57, 0.6, 0.82]}, "seebeck_mass_in_electron_masses": {"300 K": [null, null, null, null], "600 K": [null, null, null, null], "900 K": [null, null, null, null]}, "highest_power_factor_over_relaxation_time_1e10_W_per_m_K2_s": {"900 K": 0.13}, "doping_at_that_power_factor_per_cm3": {"900 K": 1e+17}, "seebeck_coefficient_at_that_power_factor_microvolt_per_K": {"900 K": 3}, "overlap_of_these_bands_eV": 1.66}, "structure": {"cell": {"a": 10.137, "c": 6.92}, "sites": [["Ba", "6g", 0.388, 0, 0.25], ["Sc", "2b", 0, 0, 0], ["Te", "4d", "1/3", "2/3", 0], ["Te", "6g", 0.7637, 0, 0.25]], "relaxed_in": "r²SCAN+rVV10", "starting_structure": "a calculated one from the Open Quantum Materials Database"}, "ground_state": {"method": "r²SCAN+rVV10", "program": "dft", "energy_above_hull_meV_per_atom": 0, "magnetic_order": "none"}, "notes_on_the_results": {"notes": ["The undoped crystal's own electrons and holes change the coefficient by 10 μV/K or more up to 10²⁰ per cm³ at 300 K, up to 10²¹ at 600 K and up to 10²¹ at 900 K, and the second set's often at heavier doping and lower temperature too. Those values, of which some even have their sign reversed, hang on the overlap, and on giving electrons and holes the same relaxation time. r²SCAN can close a real gap. HSE06 gives these bands no gap.", "The bands have an overlap of 1.66 eV, against an overlap of 1.78 eV without spin–orbit coupling. A narrow gap or an overlap can change much with the method, and these results with it.", "Within 0.3 eV of their top, the valence bands have maxima at a point near k = (0.33, 0.33, 0.2) (2 valleys). Here k is in the reciprocal axes of the conventional cell. Valleys with a barrier of under 15 meV between them count as one. Where two bands cross, the interpolation can make the crossing look like a valley.", "The sums count the calculated bands' states within 1.2 eV of the band edges, with BoltzTraP2's limit on the Fermi function's argument (fd._FD_XMAX) set to 60. For the second set, our script finds the mean squared velocity at each energy in bins of 0.005 meV, on up to eight randomly shifted k-meshes.", "BoltzTraP2 interpolated the bands from 850 k-points that symmetry leaves distinct, and misses further points in and around the overlap by about 3 meV. The crystal's lattice planes lie up to 8.8 Å apart, so each k-point near a band edge was put on a line of 16 across the zone, at right angles to those planes. As a check, the sums were repeated with lines of half as many, and on a coarser mesh of the interpolated bands, each time with other random shifts. That changes the given tables of Seebeck coefficients and conductivities by 4% or less, with a coefficient's size taken as at least 86 μV/K and at most 500.", "If the real crystal has a gap, even HSE06 may leave it too narrow or closed, since the structure was relaxed without one, which can move the bonds that set it.", "The undoped values hang on the overlap, and the coefficient above all on the assumption that electrons and holes have the same relaxation time. At 300 and 600 K the two sets disagree even in its sign, so the bands alone don't settle it.", "The values without an axis are for grains of all orientations side by side. It can conduct under 5% as well in the plane of a and b as it does at best, so the coefficient there is of little use, and a few carriers of the other sign can set it.", "The highest power factor is sought among the dopings of 10¹⁷ to 10²¹ per cm³ that give the coefficient the carriers' own sign, and leave the Fermi level within 0.5 eV of the overlap. At 900 K it is still rising at one of those limits. At 300 and 600 K there is no such doping. At 900 K its coefficient is under 100 μV/K in size, so the carriers' own conduction of heat would leave a poor thermoelectric."]}, "run_times": {"this_property": ["r²SCAN single point (18 atoms, 36 k-points): 24 s on 4 vCPUs (AMD EPYC).", "r²SCAN single point (18 atoms, 175 k-points): 11 s on 16 vCPUs (AMD EPYC).", "r²SCAN single point with band energies (18 atoms, 96 k-points, bands at 68 k-points): 21 s on 16 vCPUs (AMD EPYC).", "r²SCAN+SOC single point with band energies, 6 runs (18 atoms, 96 k-points): from 39 s (bands at 16 k-points) to 2.9 min (bands at 126 k-points) on 16 vCPUs (AMD EPYC), summing to 13 min.", "r²SCAN+SOC single point with band energies, 2 runs (18 atoms, 96 k-points): 3.4 min (bands at 147 k-points) and 3.5 min (bands at 148 k-points) on 16 vCPUs (Intel Xeon).", "BoltzTraP2, band interpolation and Boltzmann transport, 3 runs (18 atoms, 24 bands): from 44 s to 83 s (both of those: 850 irreducible k-points) on 4 vCPUs (AMD EPYC), summing to 2.9 min.", "BoltzTraP2, band interpolation and search for valleys (18 atoms, 24 bands, 561 irreducible k-points): 7 s on 4 vCPUs (AMD EPYC).", "Together these used 5.6 vCPU-hours."]}}